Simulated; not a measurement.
{"material": "Pt₃Sn on SiGe(001)", "family": "metallic compounds on silicon and germanium", "design": {"semiconductor": "SiGe", "face": "(001)", "contact": "Pt3Sn"}, "name": "Pt₃Sn on SiGe(001)", "semiconductor": "SiGe", "semiconductor_face": "(001)", "contact": "Pt3Sn", "contact_structure": "relaxed from COD 1523555", "contact_space_group": "Pm-3m", "spin": "none, so any magnetic order is left out", "terminating_element": null, "segregated_element": null, "method": "Periodic cells of alternating semiconductor and contact, each with two interfaces and its own orientation of the contact, which takes the strain. The learned potential PET-MAD chose each cell's endings and arrangement. Our DFT code then relaxed all but the semiconductor's middle in r²SCAN (PAW, 480 eV). A barrier joins r²SCAN's Fermi level to the bulk's HSE06 band edges through the electrostatic potential in that middle, with spin–orbit coupling in the valence edge. It and the interface energy are means of the cell's two interfaces. The interface energy is against the bulk semiconductor and the strained contact, whose strain energy is the learned potential's, at the chemical potentials given, which are in the middle of any range that is left free, and against the pure element for any added atoms. That with no reservoir has each cell at the potentials that favour it least, of those that the two crystals allow. A relaxation has settled once its forces are under 0.12 eV/Å and the next step promises under 0.03 eV, or once they are under 0.35 eV/Å and two steps have gained under 0.03 eV.", "check_against_measurements": {"summary": "This method failed its comparison with measurements on such contacts. Against published barriers of 12 compound contacts on Si and Ge, half of them sputtered nitrides and most with one reading, it was 0.30 eV off (root mean square). The difference between two contacts was 0.36 eV off, which is worse than the 0.26 eV of predicting none, and had the right sign in only 7 of 18 pairs that differ by 0.2 eV or more. Three of the nitrides, including the worst miss, had an amorphous layer at the interface, which the calculation lacks, but it fails without them too. SiGe and interface energies are unchecked. So these values are this method's, and aren't known to be a real contact's.", "properties": {}}, "notes": ["every interface is clean and at 0 K; the search lets the outer 3 to 4 Å of each crystal mix, which for a reactive metal can take up most or all of the contact, as that may be only 11 Å thick", "the search is short and can miss the lowest arrangement, and the barriers have no image lowering or band bending", "the k-mesh is shifted to leave out the zone's centre, so states at a band's very edge aren't sampled; a negative barrier means that the Fermi level lies in the band, and its size is rough", "VASP supplied the band edges' small steps from the k-mesh to the true extrema, and the spin–orbit shift", "SiGe is an ordered crystal, which stands for the alloy with equal parts"], "caution": "Some of these results are doubtful; see the notes after them.", "electron_barrier_eV": 0.89, "hole_barrier_eV": 0.14, "hse06_band_gap_eV": 1.03, "interface_energy_J_per_m2": -0.74, "interface_energy_with_no_reservoir_J_per_m2": -0.47, "values_are": "means over the cells", "cells_without_a_result": 0, "barrier_standard_error_eV": 0.08, "barrier_standard_error_is": "from the 0.14 eV by which such a contact's cells usually scatter", "chemical_potentials_against_the_elements_eV": {"Si": 0.01, "Ge": 0.01, "Pt": -0.28, "Sn": -0.86}, "cells": [{"contact_face": "(100)", "contact_strains_percent": [-2.6, -2.6], "area_angstrom2": 76.9, "formula": "Ge45Pt56Si50Sn15", "electron_barrier_eV": 1.0, "hole_barrier_eV": 0.04, "interface_energy_J_per_m2": -0.92, "k_mesh": [4, 4, 1], "largest_force_eV_per_angstrom": 0.09, "relaxation_settled": true, "thickest_mixed_layer_angstrom": 4.7, "contact_atoms": 71, "contact_atoms_over_3.6_angstrom_from_the_semiconductors": 33, "structure_from_the_learned_potential": {"lattice_angstrom": [[3.921, 7.841, 0.0], [-7.841, 3.921, 0.0], [-1.961, -0.517, 41.365]], "species": ["Sn", "Sn", "Sn", "Sn", "Sn", "Pt", "Pt", "Pt", "Pt", "Pt", "Pt", "Pt", "Ge", "Si", "Pt", "Si", "Si", "Pt", "Pt", "Si", "Pt", "Pt", "Ge", "Pt", "Ge", "Pt", "Pt", "Ge", "Pt", "Ge", "Si", "Si", "Si", "Si", "Si", "Ge", "Ge", "Ge", "Ge", "Ge", "Si", "Si", "Si", "Si", "Si", "Ge", "Ge", "Ge", "Ge", "Ge", "Si", "Si", "Si", "Si", "Si", "Ge", "Ge", "Ge", "Ge", "Ge", "Si", "Si", "Si", "Si", "Si", "Ge", "Ge", "Ge", "Ge", "Ge", "Si", "Si", "Si", "Si", "Si", "Ge", "Ge", "Ge", "Ge", "Ge", "Si", "Si", "Si", "Si", "Si", "Ge", "Ge", "Ge", "Ge", "Ge", "Si", "Si", "Si", "Si", "Si", "Ge", "Ge", "Ge", "Ge", "Ge", "Si", "Si", "Si", "Si", "Pt", "Pt", "Ge", "Ge", "Pt", "Si", "Ge", "Pt", "Pt", "Si", "Pt", "Si", "Pt", "Pt", "Pt", "Si", "Ge", "Pt", "Si", "Pt", "Pt", "Si", "Si", "Ge", "Pt", "Pt", "Pt", "Sn", "Sn", "Sn", "Sn", "Sn", "Pt", "Pt", "Pt", "Pt", "Pt", "Pt", "Pt", "Pt", "Pt", "Pt", "Sn", "Sn", "Sn", "Sn", "Sn", "Pt", "Pt", "Pt", "Pt", "Pt", "Pt", "Pt", "Pt", "Pt", "Pt", "Pt", "Pt", "Pt", "Pt", "Pt"], "cartesian_positions_angstrom": [[0.033, 7.381, -15.951], [-2.37, 10.553, -15.933], [-5.474, 8.339, -15.816], [-3.109, 5.256, -15.817], [-0.73, 2.094, -15.783], [-3.528, 2.467, -15.56], [2.802, 7.237, -15.375], [-1.072, 5.783, -14.101], [0.596, 3.43, -14.003], [-4.042, 7.11, -13.922], [-3.115, 9.776, -13.555], [0.56, 8.036, -13.412], [-5.791, 5.568, -13.241], [-4.537, 2.288, -13.392], [-3.27, 4.295, -13.22], [-1.881, 7.79, -13.143], [2.97, 7.522, -12.963], [1.926, 5.416, -12.598], [-1.608, 2.004, -12.388], [-0.877, 4.27, -12.24], [-5.714, 3.668, -11.838], [-2.458, 6.306, -11.286], [-4.403, 7.865, -11.263], [1.092, 2.85, -11.164], [-0.289, 7.778, -11.025], [-4.001, 10.253, -10.608], [0.197, 5.51, -10.424], [-0.39, 0.999, -10.425], [-3.912, 2.222, -10.341], [-4.006, 4.702, -10.221], [-2.088, 9.936, -9.194], [-5.844, 5.896, -9.117], [2.077, 5.912, -9.059], [-1.675, 5.864, -9.037], [-2.107, 1.855, -8.922], [-1.971, 7.903, -7.733], [-5.778, 7.846, -7.666], [-1.908, 3.888, -7.63], [-5.982, 3.941, -7.635], [1.895, 7.771, -7.531], [-0.078, 7.844, -6.238], [-3.948, 3.931, -6.286], [-3.866, 7.835, -6.255], [-0.044, 0.004, -6.215], [0.072, 3.919, -6.267], [-3.921, 1.96, -4.852], [-3.921, 5.881, -4.852], [-3.921, 9.802, -4.852], [0.0, 1.96, -4.852], [0.0, 5.881, -4.852], [1.96, 5.881, -3.465], [-1.96, 1.96, -3.465], [-1.96, 5.881, -3.465], [-1.96, 9.802, -3.465], [-5.881, 5.881, -3.465], [1.96, 7.841, -2.079], [-1.96, 3.921, -2.079], [-1.96, 7.841, -2.079], [-5.881, 3.921, -2.079], [1.96, 3.921, -2.079], [-3.921, 7.841, -0.693], [0.0, 0.0, -0.693], [0.0, 3.921, -0.693], [0.0, 7.841, -0.693], [-3.921, 3.921, -0.693], [-3.921, 9.802, 0.693], [0.0, 1.96, 0.693], [0.0, 5.881, 0.693], [-3.921, 1.96, 0.693], [-3.921, 5.881, 0.693], [-1.96, 5.881, 2.079], [-1.96, 9.802, 2.079], [-5.881, 5.881, 2.079], [1.96, 5.881, 2.079], [-1.96, 1.96, 2.079], [-1.96, 7.841, 3.465], [-5.881, 3.921, 3.465], [1.96, 3.921, 3.465], [1.96, 7.841, 3.465], [-1.96, 3.921, 3.465], [0.0, 3.921, 4.852], [0.0, 7.841, 4.852], [-3.921, 3.921, 4.852], [-3.921, 7.841, 4.852], [0.0, 0.0, 4.852], [0.055, 5.881, 6.26], [-3.972, 1.965, 6.236], [-3.872, 5.878, 6.238], [-3.957, 9.797, 6.276], [-0.01, 1.957, 6.209], [-5.872, 5.928, 7.557], [-1.991, 1.933, 7.571], [-1.891, 5.867, 7.642], [-2.006, 9.826, 7.675], [1.962, 5.835, 7.765], [-1.883, 3.856, 8.988], [-5.896, 4.017, 8.981], [-1.93, 7.832, 9.023], [1.956, 7.879, 9.045], [1.866, 3.807, 9.136], [-3.894, 4.028, 10.306], [-0.012, 0.732, 10.324], [-3.894, 7.516, 10.372], [-0.008, 8.106, 10.449], [-0.076, 3.194, 10.61], [-4.073, 2.209, 11.744], [-2.581, 10.373, 11.982], [-1.141, 5.122, 11.927], [-3.646, 5.708, 11.924], [-1.754, 2.158, 11.962], [-6.017, 6.5, 12.426], [-4.198, 8.544, 12.481], [-0.07, 7.236, 12.641], [2.136, 6.442, 12.603], [-0.257, 0.376, 12.732], [-2.365, 7.272, 13.477], [-0.332, 3.287, 13.551], [-5.344, 4.049, 13.734], [-2.596, 1.589, 14.147], [-4.767, 7.699, 14.723], [0.636, 6.14, 14.954], [-4.669, 10.051, 14.94], [-2.296, 10.119, 15.062], [-3.308, 5.802, 15.161], [-0.918, 8.148, 15.18], [-1.219, 4.561, 15.232], [-3.762, 3.251, 15.334], [-0.548, 0.854, 15.355], [-6.329, 6.13, 15.432], [-1.165, 10.056, 17.179], [-2.365, 4.066, 17.24], [-2.473, 1.268, 17.349], [-5.238, 4.913, 17.498], [0.548, 3.683, 17.489], [-1.972, 7.015, 17.402], [-4.327, 10.055, 17.539], [-6.246, 6.178, 19.626], [-0.751, 5.423, 19.276], [-3.084, 8.53, 19.305], [2.42, 7.728, 19.383], [-3.858, 3.071, 19.525], [-1.135, 2.649, 19.371], [-3.497, 5.799, 19.354], [1.969, 4.981, 19.357], [-0.32, 8.179, 19.282], [-6.605, 3.431, 19.328], [0.415, 3.844, 21.496], [-1.883, 6.966, 21.438], [-4.28, 10.114, 21.49], [-2.729, 1.501, 21.508], [-5.066, 4.594, 21.54], [-0.03, 1.033, 21.554], [-2.286, 4.247, 21.51], [-4.566, 7.401, 21.514], [0.796, 6.624, 21.419], [-1.58, 9.68, 21.49], [-6.252, 6.227, 23.628], [-0.728, 5.397, 23.559], [-3.089, 8.524, 23.634], [2.372, 7.785, 23.673], [-3.881, 3.05, 23.611], [-1.131, 2.672, 23.632], [-3.514, 5.768, 23.578], [1.981, 5.02, 23.51], [-0.341, 8.16, 23.608], [-6.634, 3.48, 23.65]]}, "structure_relaxed_in_r2scan": {"lattice_angstrom": [[3.921, 7.841, 0.0], [-7.841, 3.921, 0.0], [-1.963, -0.549, 41.352]], "species": ["Sn", "Sn", "Sn", "Sn", "Sn", "Pt", "Pt", "Pt", "Pt", "Pt", "Pt", "Pt", "Ge", "Si", "Pt", "Si", "Si", "Pt", "Pt", "Si", "Pt", "Pt", "Ge", "Pt", "Ge", "Pt", "Pt", "Ge", "Pt", "Ge", "Si", "Si", "Si", "Si", "Si", "Ge", "Ge", "Ge", "Ge", "Ge", "Si", "Si", "Si", "Si", "Si", "Ge", "Ge", "Ge", "Ge", "Ge", "Si", "Si", "Si", "Si", "Si", "Ge", "Ge", "Ge", "Ge", "Ge", "Si", "Si", "Si", "Si", "Si", "Ge", "Ge", "Ge", "Ge", "Ge", "Si", "Si", "Si", "Si", "Si", "Ge", "Ge", "Ge", "Ge", "Ge", "Si", "Si", "Si", "Si", "Si", "Ge", "Ge", "Ge", "Ge", "Ge", "Si", "Si", "Si", "Si", "Si", "Ge", "Ge", "Ge", "Ge", "Ge", "Si", "Si", "Si", "Si", "Pt", "Pt", "Ge", "Ge", "Pt", "Si", "Ge", "Pt", "Pt", "Si", "Pt", "Si", "Pt", "Pt", "Pt", "Si", "Ge", "Pt", "Si", "Pt", "Pt", "Si", "Si", "Ge", "Pt", "Pt", "Pt", "Sn", "Sn", "Sn", "Sn", "Sn", "Pt", "Pt", "Pt", "Pt", "Pt", "Pt", "Pt", "Pt", "Pt", "Pt", "Sn", "Sn", "Sn", "Sn", "Sn", "Pt", "Pt", "Pt", "Pt", "Pt", "Pt", "Pt", "Pt", "Pt", "Pt", "Pt", "Pt", "Pt", "Pt", "Pt"], "cartesian_positions_angstrom": [[0.012, 7.401, -15.962], [-2.379, 10.541, -15.947], [-5.504, 8.358, -15.846], [-3.094, 5.336, -15.817], [-0.697, 2.167, -15.769], [-3.528, 2.525, -15.616], [2.783, 7.27, -15.445], [-1.004, 5.784, -14.086], [0.647, 3.436, -13.939], [-4.126, 7.124, -13.941], [-3.158, 9.773, -13.582], [0.539, 8.055, -13.407], [-5.779, 5.544, -13.182], [-4.553, 2.284, -13.464], [-3.213, 4.269, -13.271], [-1.943, 7.757, -13.183], [2.938, 7.507, -12.972], [1.957, 5.384, -12.528], [-1.573, 1.987, -12.407], [-0.878, 4.27, -12.208], [-5.669, 3.597, -11.852], [-2.449, 6.252, -11.331], [-4.373, 7.851, -11.195], [1.096, 2.84, -11.145], [-0.316, 7.763, -11.042], [-3.983, 10.235, -10.58], [0.202, 5.523, -10.389], [-0.39, 0.99, -10.434], [-3.924, 2.188, -10.297], [-4.008, 4.673, -10.225], [-2.085, 9.906, -9.157], [-5.808, 5.896, -9.09], [2.087, 5.918, -9.032], [-1.668, 5.87, -9.029], [-2.108, 1.853, -8.893], [-1.971, 7.894, -7.719], [-5.793, 7.844, -7.65], [-1.909, 3.887, -7.627], [-5.98, 3.932, -7.634], [1.906, 7.768, -7.513], [-0.072, 7.841, -6.227], [-3.944, 3.935, -6.276], [-3.871, 7.834, -6.241], [-0.033, 0.0, -6.201], [0.063, 3.924, -6.25], [-3.921, 1.96, -4.852], [-3.921, 5.881, -4.852], [-3.921, 9.802, -4.852], [0.0, 1.96, -4.852], [0.0, 5.881, -4.852], [1.96, 5.881, -3.465], [-1.96, 1.96, -3.465], [-1.96, 5.881, -3.465], [-1.96, 9.802, -3.465], [-5.881, 5.881, -3.465], [1.96, 7.841, -2.079], [-1.96, 3.921, -2.079], [-1.96, 7.841, -2.079], [-5.881, 3.921, -2.079], [1.96, 3.921, -2.079], [-3.921, 7.841, -0.693], [0.0, 0.0, -0.693], [0.0, 3.921, -0.693], [0.0, 7.841, -0.693], [-3.921, 3.921, -0.693], [-3.921, 9.802, 0.693], [0.0, 1.96, 0.693], [0.0, 5.881, 0.693], [-3.921, 1.96, 0.693], [-3.921, 5.881, 0.693], [-1.96, 5.881, 2.079], [-1.96, 9.802, 2.079], [-5.881, 5.881, 2.079], [1.96, 5.881, 2.079], [-1.96, 1.96, 2.079], [-1.96, 7.841, 3.465], [-5.881, 3.921, 3.465], [1.96, 3.921, 3.465], [1.96, 7.841, 3.465], [-1.96, 3.921, 3.465], [0.0, 3.921, 4.852], [0.0, 7.841, 4.852], [-3.921, 3.921, 4.852], [-3.921, 7.841, 4.852], [0.0, 0.0, 4.852], [0.042, 5.883, 6.259], [-3.975, 1.966, 6.234], [-3.886, 5.875, 6.239], [-3.953, 9.797, 6.275], [-0.021, 1.955, 6.214], [-5.881, 5.908, 7.559], [-2.007, 1.942, 7.571], [-1.909, 5.855, 7.64], [-2.003, 9.827, 7.677], [1.961, 5.833, 7.74], [-1.917, 3.859, 8.995], [-5.903, 4.01, 9.021], [-1.942, 7.828, 9.02], [1.953, 7.875, 9.038], [1.839, 3.805, 9.105], [-3.896, 4.018, 10.364], [-0.037, 0.788, 10.306], [-3.93, 7.548, 10.338], [-0.016, 8.086, 10.435], [-0.09, 3.236, 10.602], [-4.063, 2.165, 11.771], [-2.567, 10.341, 11.994], [-1.148, 5.177, 11.871], [-3.651, 5.77, 11.931], [-1.735, 2.138, 11.938], [-6.047, 6.543, 12.38], [-4.195, 8.524, 12.489], [-0.029, 7.234, 12.672], [2.158, 6.422, 12.553], [-0.256, 0.36, 12.726], [-2.346, 7.266, 13.553], [-0.337, 3.344, 13.51], [-5.363, 4.024, 13.714], [-2.528, 1.625, 14.145], [-4.755, 7.66, 14.713], [0.666, 6.182, 14.982], [-4.614, 10.001, 14.903], [-2.259, 10.122, 15.075], [-3.347, 5.746, 15.183], [-0.832, 8.219, 15.171], [-1.224, 4.575, 15.222], [-3.75, 3.235, 15.314], [-0.525, 0.831, 15.32], [-6.326, 6.114, 15.419], [-1.141, 10.051, 17.19], [-2.334, 4.079, 17.242], [-2.452, 1.28, 17.336], [-5.255, 4.922, 17.494], [0.574, 3.67, 17.496], [-1.955, 7.032, 17.349], [-4.368, 10.051, 17.516], [-6.246, 6.175, 19.644], [-0.764, 5.444, 19.246], [-3.088, 8.527, 19.237], [2.432, 7.735, 19.36], [-3.848, 3.071, 19.536], [-1.143, 2.665, 19.354], [-3.5, 5.795, 19.302], [1.968, 4.991, 19.364], [-0.321, 8.195, 19.242], [-6.596, 3.412, 19.277], [0.406, 3.856, 21.467], [-1.876, 6.966, 21.412], [-4.284, 10.1, 21.474], [-2.733, 1.511, 21.505], [-5.073, 4.585, 21.527], [-0.038, 0.997, 21.519], [-2.288, 4.285, 21.496], [-4.536, 7.402, 21.48], [0.794, 6.656, 21.4], [-1.591, 9.654, 21.451], [-6.275, 6.228, 23.58], [-0.728, 5.412, 23.541], [-3.074, 8.535, 23.606], [2.38, 7.796, 23.689], [-3.887, 3.065, 23.602], [-1.145, 2.68, 23.565], [-3.536, 5.785, 23.555], [1.972, 5.02, 23.467], [-0.327, 8.174, 23.62], [-6.633, 3.492, 23.628]]}}, {"contact_face": "(100)", "contact_strains_percent": [-2.6, -2.6], "area_angstrom2": 61.5, "formula": "Ge31Pt43Si36Sn12", "electron_barrier_eV": 0.85, "hole_barrier_eV": 0.19, "interface_energy_J_per_m2": -0.67, "rough_electron_barriers_at_the_semiconductors_upper_and_lower_faces_from_the_field_in_its_middle_eV": [0.61, 1.08], "k_mesh": [4, 4, 1], "largest_force_eV_per_angstrom": 0.108, "relaxation_settled": true, "thickest_mixed_layer_angstrom": 3.0, "contact_atoms": 55, "contact_atoms_over_3.6_angstrom_from_the_semiconductors": 24, "structure_from_the_learned_potential": {"lattice_angstrom": [[7.841, 0.0, 0.0], [0.0, 7.841, 0.0], [3.509, -1.45, 38.272]], "species": ["Sn", "Sn", "Sn", "Sn", "Pt", "Pt", "Pt", "Si", "Pt", "Pt", "Pt", "Si", "Si", "Si", "Pt", "Pt", "Pt", "Pt", "Ge", "Ge", "Pt", "Ge", "Pt", "Si", "Si", "Si", "Si", "Ge", "Ge", "Ge", "Ge", "Si", "Si", "Si", "Si", "Ge", "Ge", "Ge", "Ge", "Si", "Si", "Si", "Si", "Ge", "Ge", "Ge", "Ge", "Si", "Si", "Si", "Si", "Ge", "Ge", "Ge", "Ge", "Si", "Si", "Si", "Si", "Ge", "Ge", "Ge", "Ge", "Si", "Si", "Si", "Si", "Ge", "Ge", "Ge", "Ge", "Si", "Si", "Si", "Si", "Ge", "Ge", "Ge", "Ge", "Pt", "Pt", "Pt", "Pt", "Pt", "Pt", "Si", "Si", "Si", "Si", "Pt", "Pt", "Pt", "Pt", "Pt", "Sn", "Sn", "Sn", "Sn", "Pt", "Pt", "Pt", "Pt", "Pt", "Pt", "Pt", "Pt", "Pt", "Sn", "Pt", "Sn", "Pt", "Sn", "Pt", "Sn", "Pt", "Pt", "Pt", "Pt", "Pt", "Pt", "Pt", "Pt"], "cartesian_positions_angstrom": [[6.254, 5.375, -15.573], [2.562, 5.204, -15.453], [5.979, 1.436, -15.741], [2.519, 1.513, -15.686], [0.777, 7.301, -15.474], [0.43, 3.373, -15.339], [4.198, 1.089, -13.723], [1.954, 7.214, -13.35], [7.641, 5.931, -13.312], [7.402, 1.144, -13.581], [3.887, 5.864, -13.044], [5.758, 7.295, -12.728], [7.91, 3.431, -12.945], [3.956, 3.144, -12.518], [1.948, 1.421, -12.188], [5.924, 4.305, -11.916], [1.99, 4.312, -11.876], [5.685, 1.575, -11.393], [7.91, 0.246, -11.0], [3.606, 0.836, -10.407], [7.847, 5.698, -10.478], [3.827, 6.134, -10.379], [0.222, 2.731, -10.338], [1.814, 5.81, -9.04], [5.949, 5.885, -9.119], [6.154, 2.039, -9.09], [1.953, 1.955, -8.973], [2.026, 3.916, -7.59], [5.899, 0.029, -7.697], [5.853, 3.966, -7.665], [1.893, 7.794, -7.614], [3.958, 3.925, -6.213], [3.918, 0.009, -6.294], [-0.002, 3.916, -6.271], [-0.044, -0.007, -6.232], [3.921, 5.881, -4.852], [3.921, 1.96, -4.852], [0.0, 5.881, -4.852], [0.0, 1.96, -4.852], [5.881, 1.96, -3.465], [5.881, 5.881, -3.465], [1.96, 1.96, -3.465], [1.96, 5.881, -3.465], [5.881, 3.921, -2.079], [5.881, 0.0, -2.079], [1.96, 3.921, -2.079], [1.96, 0.0, -2.079], [0.0, 0.0, -0.693], [0.0, 3.921, -0.693], [3.921, 0.0, -0.693], [3.921, 3.921, -0.693], [0.0, 1.96, 0.693], [0.0, 5.881, 0.693], [3.921, 1.96, 0.693], [3.921, 5.881, 0.693], [1.96, 5.881, 2.079], [1.96, 1.96, 2.079], [5.881, 5.881, 2.079], [5.881, 1.96, 2.079], [1.96, 0.0, 3.465], [1.96, 3.921, 3.465], [5.881, 0.0, 3.465], [5.881, 3.921, 3.465], [3.921, 3.921, 4.852], [3.921, 0.0, 4.852], [7.841, 3.921, 4.852], [7.841, 0.0, 4.852], [3.896, 5.879, 6.262], [3.924, 1.959, 6.263], [7.814, 5.879, 6.23], [7.884, 1.959, 6.23], [5.922, 1.956, 7.601], [1.913, 5.874, 7.639], [5.861, 5.875, 7.657], [1.973, 1.958, 7.695], [6.126, 3.896, 8.98], [6.123, 0.013, 8.977], [1.709, 7.819, 9.024], [1.708, 3.931, 9.033], [7.796, 3.898, 10.736], [7.8, 7.843, 10.728], [5.166, 3.504, 11.227], [5.168, 0.397, 11.223], [2.578, 7.465, 11.291], [2.576, 4.294, 11.304], [4.301, 5.876, 11.395], [3.422, 1.954, 11.41], [6.915, 1.946, 12.004], [0.795, 5.88, 12.014], [6.324, 5.856, 12.494], [1.412, 1.962, 12.538], [3.547, 5.892, 13.741], [7.225, 1.929, 14.385], [0.425, 5.897, 14.413], [1.969, 3.7, 14.45], [5.799, 4.123, 14.451], [1.956, 0.23, 14.459], [5.801, 7.592, 14.45], [5.894, 5.874, 16.588], [-0.017, 3.883, 16.392], [5.772, 1.947, 16.619], [-0.012, 7.859, 16.5], [1.984, 5.868, 16.594], [3.906, 3.947, 16.283], [1.978, 1.958, 16.574], [3.902, 7.803, 16.273], [0.029, 5.721, 18.59], [5.823, 3.884, 18.569], [0.009, 2.066, 18.606], [5.851, 7.833, 18.558], [3.894, 5.87, 18.625], [2.02, 3.9, 18.6], [3.89, 1.894, 18.656], [1.959, 7.812, 18.561], [5.926, 5.824, 20.602], [0.012, 3.916, 20.847], [5.901, 1.967, 20.712], [-0.023, 7.805, 20.466], [1.974, 5.846, 20.775], [3.939, 3.885, 20.752], [1.935, 1.95, 20.759], [3.918, 7.806, 20.756]]}, "structure_relaxed_in_r2scan": {"lattice_angstrom": [[7.841, 0.0, 0.0], [0.0, 7.841, 0.0], [3.583, -1.48, 38.267]], "species": ["Sn", "Sn", "Sn", "Sn", "Pt", "Pt", "Pt", "Si", "Pt", "Pt", "Pt", "Si", "Si", "Si", "Pt", "Pt", "Pt", "Pt", "Ge", "Ge", "Pt", "Ge", "Pt", "Si", "Si", "Si", "Si", "Ge", "Ge", "Ge", "Ge", "Si", "Si", "Si", "Si", "Ge", "Ge", "Ge", "Ge", "Si", "Si", "Si", "Si", "Ge", "Ge", "Ge", "Ge", "Si", "Si", "Si", "Si", "Ge", "Ge", "Ge", "Ge", "Si", "Si", "Si", "Si", "Ge", "Ge", "Ge", "Ge", "Si", "Si", "Si", "Si", "Ge", "Ge", "Ge", "Ge", "Si", "Si", "Si", "Si", "Ge", "Ge", "Ge", "Ge", "Pt", "Pt", "Pt", "Pt", "Pt", "Pt", "Si", "Si", "Si", "Si", "Pt", "Pt", "Pt", "Pt", "Pt", "Sn", "Sn", "Sn", "Sn", "Pt", "Pt", "Pt", "Pt", "Pt", "Pt", "Pt", "Pt", "Pt", "Sn", "Pt", "Sn", "Pt", "Sn", "Pt", "Sn", "Pt", "Pt", "Pt", "Pt", "Pt", "Pt", "Pt", "Pt"], "cartesian_positions_angstrom": [[6.242, 5.454, -15.53], [2.572, 5.228, -15.435], [5.951, 1.464, -15.674], [2.484, 1.551, -15.687], [0.83, 7.301, -15.478], [0.392, 3.412, -15.387], [4.12, 1.106, -13.695], [2.007, 7.27, -13.346], [7.689, 6.011, -13.253], [7.508, 1.156, -13.585], [3.916, 5.876, -13.08], [5.763, 7.339, -12.808], [7.928, 3.46, -12.995], [3.963, 3.211, -12.558], [1.978, 1.404, -12.051], [5.974, 4.283, -11.931], [1.966, 4.318, -11.918], [5.721, 1.561, -11.46], [7.888, 0.201, -11.022], [3.667, 0.838, -10.337], [7.856, 5.685, -10.448], [3.874, 6.156, -10.384], [0.186, 2.705, -10.343], [1.844, 5.803, -9.019], [5.975, 5.874, -9.071], [6.122, 2.031, -9.097], [1.956, 1.957, -8.975], [2.015, 3.909, -7.584], [5.894, 0.034, -7.698], [5.84, 3.941, -7.661], [1.899, 7.799, -7.622], [3.948, 3.926, -6.203], [3.918, 0.002, -6.284], [-0.012, 3.91, -6.262], [-0.039, -0.008, -6.229], [3.921, 5.881, -4.852], [3.921, 1.96, -4.852], [0.0, 5.881, -4.852], [0.0, 1.96, -4.852], [5.881, 1.96, -3.465], [5.881, 5.881, -3.465], [1.96, 1.96, -3.465], [1.96, 5.881, -3.465], [5.881, 3.921, -2.079], [5.881, 0.0, -2.079], [1.96, 3.921, -2.079], [1.96, 0.0, -2.079], [0.0, 0.0, -0.693], [0.0, 3.921, -0.693], [3.921, 0.0, -0.693], [3.921, 3.921, -0.693], [0.0, 1.96, 0.693], [0.0, 5.881, 0.693], [3.921, 1.96, 0.693], [3.921, 5.881, 0.693], [1.96, 5.881, 2.079], [1.96, 1.96, 2.079], [5.881, 5.881, 2.079], [5.881, 1.96, 2.079], [1.96, 0.0, 3.465], [1.96, 3.921, 3.465], [5.881, 0.0, 3.465], [5.881, 3.921, 3.465], [3.921, 3.921, 4.852], [3.921, 0.0, 4.852], [7.841, 3.921, 4.852], [7.841, 0.0, 4.852], [3.888, 5.88, 6.249], [3.907, 1.96, 6.256], [7.807, 5.88, 6.243], [7.864, 1.96, 6.242], [5.886, 1.958, 7.608], [1.924, 5.876, 7.636], [5.828, 5.876, 7.657], [1.967, 1.96, 7.693], [6.137, 3.906, 8.972], [6.138, 0.005, 8.967], [1.651, 7.82, 9.006], [1.649, 3.935, 9.015], [7.782, 3.901, 10.738], [7.786, 7.857, 10.731], [5.151, 3.507, 11.242], [5.154, 0.398, 11.238], [2.572, 7.448, 11.271], [2.567, 4.319, 11.282], [4.314, 5.878, 11.341], [3.402, 1.956, 11.333], [6.898, 1.949, 12.092], [0.773, 5.887, 12.044], [6.295, 5.861, 12.517], [1.422, 1.963, 12.495], [3.551, 5.887, 13.725], [7.294, 1.931, 14.45], [0.471, 5.894, 14.418], [1.963, 3.658, 14.434], [5.857, 4.126, 14.476], [1.961, 0.274, 14.445], [5.846, 7.603, 14.476], [5.875, 5.88, 16.64], [0.001, 3.886, 16.43], [5.772, 1.951, 16.62], [0.004, 7.856, 16.516], [2.017, 5.854, 16.571], [3.915, 3.949, 16.229], [2.0, 1.964, 16.599], [3.905, 7.793, 16.236], [0.079, 5.733, 18.567], [5.84, 3.877, 18.579], [0.032, 2.059, 18.641], [5.874, 7.842, 18.589], [3.874, 5.884, 18.636], [2.038, 3.893, 18.642], [3.909, 1.877, 18.665], [1.97, 7.813, 18.577], [5.966, 5.811, 20.547], [0.059, 3.912, 20.865], [5.922, 1.978, 20.721], [0.007, 7.797, 20.506], [1.996, 5.865, 20.816], [3.956, 3.878, 20.746], [1.971, 1.933, 20.778], [3.943, 7.806, 20.771]]}}, {"contact_face": "(110)", "contact_strains_percent": [3.3, -2.6], "area_angstrom2": 92.2, "formula": "Ge53Pt56Si59Sn16", "electron_barrier_eV": 0.83, "hole_barrier_eV": 0.2, "interface_energy_J_per_m2": -0.64, "k_mesh": [4, 2, 1], "largest_force_eV_per_angstrom": 0.045, "relaxation_settled": true, "thickest_mixed_layer_angstrom": 5.6, "contact_atoms": 72, "contact_atoms_over_3.6_angstrom_from_the_semiconductors": 24, "structure_from_the_learned_potential": {"lattice_angstrom": [[7.841, 0.0, 0.0], [0.0, 11.762, 0.0], [-0.611, 4.153, 38.459]], "species": ["Pt", "Pt", "Pt", "Pt", "Pt", "Pt", "Pt", "Pt", "Sn", "Sn", "Sn", "Sn", "Pt", "Pt", "Pt", "Si", "Si", "Si", "Pt", "Pt", "Si", "Pt", "Si", "Pt", "Pt", "Ge", "Si", "Pt", "Pt", "Ge", "Pt", "Ge", "Ge", "Ge", "Ge", "Si", "Si", "Si", "Si", "Si", "Si", "Ge", "Ge", "Ge", "Ge", "Ge", "Ge", "Si", "Si", "Si", "Si", "Si", "Si", "Ge", "Ge", "Ge", "Ge", "Ge", "Ge", "Si", "Si", "Si", "Si", "Si", "Si", "Ge", "Ge", "Ge", "Ge", "Ge", "Ge", "Si", "Si", "Si", "Si", "Si", "Si", "Ge", "Ge", "Ge", "Ge", "Ge", "Ge", "Si", "Si", "Si", "Si", "Si", "Si", "Ge", "Ge", "Ge", "Ge", "Ge", "Ge", "Si", "Si", "Si", "Si", "Si", "Si", "Ge", "Ge", "Ge", "Ge", "Ge", "Ge", "Si", "Si", "Si", "Si", "Si", "Si", "Ge", "Ge", "Ge", "Ge", "Ge", "Ge", "Ge", "Si", "Si", "Pt", "Si", "Pt", "Si", "Pt", "Pt", "Si", "Ge", "Pt", "Si", "Pt", "Ge", "Si", "Pt", "Si", "Ge", "Pt", "Pt", "Pt", "Pt", "Pt", "Sn", "Pt", "Si", "Si", "Si", "Sn", "Sn", "Sn", "Pt", "Ge", "Pt", "Pt", "Pt", "Pt", "Pt", "Pt", "Pt", "Pt", "Pt", "Pt", "Pt", "Sn", "Sn", "Sn", "Sn", "Pt", "Pt", "Pt", "Pt", "Pt", "Pt", "Pt", "Pt", "Pt", "Pt", "Pt", "Pt", "Sn", "Sn", "Sn", "Sn"], "cartesian_positions_angstrom": [[6.868, 6.063, -15.968], [6.676, 9.025, -15.915], [6.469, 0.11, -15.821], [2.71, 3.076, -15.747], [2.711, 9.068, -15.776], [3.104, 6.052, -15.819], [6.937, 3.013, -15.722], [2.893, 0.115, -15.658], [1.032, 5.092, -14.467], [5.035, 4.57, -14.526], [0.683, 10.437, -14.446], [4.816, 10.206, -14.255], [5.284, 7.268, -14.14], [0.465, 7.748, -14.023], [4.539, 1.936, -13.985], [2.894, 7.576, -13.977], [6.841, 1.407, -13.856], [2.406, 0.876, -13.445], [0.915, 2.779, -13.381], [0.376, 0.209, -12.264], [6.596, 7.605, -12.219], [4.024, -0.109, -12.024], [4.054, 3.271, -12.069], [5.508, 5.122, -11.918], [3.932, 8.018, -11.828], [1.448, 7.914, -11.687], [7.648, 3.962, -11.585], [6.082, 9.863, -11.584], [2.214, 4.664, -11.637], [0.488, 10.029, -10.713], [-0.039, 6.134, -10.616], [7.801, 1.856, -10.4], [3.839, 9.933, -10.257], [3.906, 1.658, -10.326], [3.836, 6.175, -10.241], [5.99, 5.87, -9.142], [6.009, 9.807, -9.119], [1.923, 1.96, -9.021], [1.743, 5.84, -9.127], [5.871, 1.888, -8.99], [1.925, 9.874, -8.833], [5.912, 7.838, -7.712], [5.928, 11.708, -7.624], [5.868, 3.922, -7.683], [1.943, 7.797, -7.638], [1.94, 3.938, -7.651], [1.959, 0.078, -7.534], [3.959, -0.006, -6.227], [3.914, 3.931, -6.268], [3.94, 7.842, -6.284], [-0.004, 0.002, -6.198], [-0.02, 3.919, -6.26], [-0.012, 7.838, -6.256], [3.921, 1.96, -4.852], [3.921, 5.881, -4.852], [3.921, 9.802, -4.852], [0.0, 1.96, -4.852], [0.0, 5.881, -4.852], [0.0, 9.802, -4.852], [5.881, 9.802, -3.465], [5.881, 1.96, -3.465], [5.881, 5.881, -3.465], [1.96, 9.802, -3.465], [1.96, 1.96, -3.465], [1.96, 5.881, -3.465], [5.881, 0.0, -2.079], [5.881, 3.921, -2.079], [5.881, 7.841, -2.079], [1.96, 0.0, -2.079], [1.96, 3.921, -2.079], [1.96, 7.841, -2.079], [0.0, 7.841, -0.693], [0.0, 0.0, -0.693], [0.0, 3.921, -0.693], [3.921, 7.841, -0.693], [3.921, 0.0, -0.693], [3.921, 3.921, -0.693], [0.0, 9.802, 0.693], [0.0, 1.96, 0.693], [0.0, 5.881, 0.693], [3.921, 9.802, 0.693], [3.921, 1.96, 0.693], [3.921, 5.881, 0.693], [1.96, 5.881, 2.079], [1.96, 9.802, 2.079], [1.96, 1.96, 2.079], [5.881, 5.881, 2.079], [5.881, 9.802, 2.079], [5.881, 1.96, 2.079], [1.96, 7.841, 3.465], [1.96, 0.0, 3.465], [1.96, 3.921, 3.465], [5.881, 7.841, 3.465], [5.881, 0.0, 3.465], [5.881, 3.921, 3.465], [3.921, 3.921, 4.852], [3.921, 7.841, 4.852], [3.921, 0.0, 4.852], [7.841, 3.921, 4.852], [7.841, 7.841, 4.852], [7.841, 0.0, 4.852], [3.93, 5.854, 6.24], [3.891, 9.816, 6.242], [3.904, 1.971, 6.272], [7.871, 5.877, 6.199], [7.835, 9.795, 6.229], [7.869, 1.968, 6.29], [5.87, 9.845, 7.599], [5.934, 5.924, 7.579], [5.872, 2.034, 7.66], [1.924, 9.837, 7.66], [1.948, 5.76, 7.633], [1.979, 1.954, 7.762], [2.019, 7.782, 8.882], [5.857, 0.039, 8.973], [5.672, 7.892, 8.97], [6.014, 4.011, 9.024], [1.891, 11.732, 9.166], [1.773, 3.905, 9.196], [7.772, 7.441, 10.123], [3.983, 4.894, 10.113], [3.96, 11.479, 10.425], [3.788, 7.272, 10.411], [7.67, 0.079, 10.566], [5.05, 9.486, 11.48], [6.509, 3.998, 11.45], [1.568, 8.41, 11.802], [2.505, 3.734, 11.705], [7.48, 9.785, 11.766], [3.983, 1.671, 11.883], [7.824, 5.917, 12.054], [2.434, 6.126, 12.144], [6.484, 1.713, 12.053], [1.063, 1.752, 12.218], [2.978, 10.138, 12.501], [4.86, 5.439, 12.372], [6.035, 7.508, 12.615], [6.006, 11.218, 13.216], [3.731, 7.706, 13.551], [2.256, 0.266, 13.649], [0.222, 3.696, 13.618], [0.01, 8.276, 14.028], [4.76, 1.4, 14.353], [2.879, 3.312, 14.47], [4.149, 10.252, 14.718], [6.462, 2.86, 15.067], [5.806, 8.591, 15.161], [2.169, 8.557, 15.154], [0.245, 10.919, 15.197], [0.255, 5.787, 15.431], [4.211, 5.943, 15.551], [0.978, 1.809, 15.776], [3.151, 0.512, 16.119], [6.065, 4.412, 16.837], [2.323, 4.384, 16.871], [6.026, 10.281, 16.889], [6.135, 1.378, 16.863], [6.19, 7.212, 17.029], [2.134, 7.144, 17.044], [2.368, 10.055, 16.992], [0.322, 11.646, 18.112], [0.26, 5.645, 18.443], [4.156, 11.884, 18.321], [4.178, 5.824, 18.514], [0.252, 8.794, 18.33], [0.318, 2.884, 18.203], [4.236, 8.642, 18.373], [4.163, 2.884, 18.284], [2.165, 7.254, 19.843], [2.054, 1.418, 19.71], [6.27, 7.181, 19.864], [6.302, 1.398, 19.682], [2.286, 10.284, 19.787], [2.244, 4.29, 19.826], [6.149, 10.258, 19.69], [6.083, 4.233, 19.738], [0.329, 8.796, 21.161], [0.208, 2.988, 21.241], [4.269, 8.659, 21.123], [4.107, 2.711, 21.084], [0.311, 5.711, 21.305], [0.287, 11.683, 21.125], [4.136, 5.874, 21.282], [4.222, 11.731, 21.129]]}, "structure_relaxed_in_r2scan": {"lattice_angstrom": [[7.841, 0.0, 0.0], [0.0, 11.762, 0.0], [-0.686, 4.058, 38.561]], "species": ["Pt", "Pt", "Pt", "Pt", "Pt", "Pt", "Pt", "Pt", "Sn", "Sn", "Sn", "Sn", "Pt", "Pt", "Pt", "Si", "Si", "Si", "Pt", "Pt", "Si", "Pt", "Si", "Pt", "Pt", "Ge", "Si", "Pt", "Pt", "Ge", "Pt", "Ge", "Ge", "Ge", "Ge", "Si", "Si", "Si", "Si", "Si", "Si", "Ge", "Ge", "Ge", "Ge", "Ge", "Ge", "Si", "Si", "Si", "Si", "Si", "Si", "Ge", "Ge", "Ge", "Ge", "Ge", "Ge", "Si", "Si", "Si", "Si", "Si", "Si", "Ge", "Ge", "Ge", "Ge", "Ge", "Ge", "Si", "Si", "Si", "Si", "Si", "Si", "Ge", "Ge", "Ge", "Ge", "Ge", "Ge", "Si", "Si", "Si", "Si", "Si", "Si", "Ge", "Ge", "Ge", "Ge", "Ge", "Ge", "Si", "Si", "Si", "Si", "Si", "Si", "Ge", "Ge", "Ge", "Ge", "Ge", "Ge", "Si", "Si", "Si", "Si", "Si", "Si", "Ge", "Ge", "Ge", "Ge", "Ge", "Ge", "Ge", "Si", "Si", "Pt", "Si", "Pt", "Si", "Pt", "Pt", "Si", "Ge", "Pt", "Si", "Pt", "Ge", "Si", "Pt", "Si", "Ge", "Pt", "Pt", "Pt", "Pt", "Pt", "Sn", "Pt", "Si", "Si", "Si", "Sn", "Sn", "Sn", "Pt", "Ge", "Pt", "Pt", "Pt", "Pt", "Pt", "Pt", "Pt", "Pt", "Pt", "Pt", "Pt", "Sn", "Sn", "Sn", "Sn", "Pt", "Pt", "Pt", "Pt", "Pt", "Pt", "Pt", "Pt", "Pt", "Pt", "Pt", "Pt", "Sn", "Sn", "Sn", "Sn"], "cartesian_positions_angstrom": [[6.891, 6.034, -15.922], [6.771, 9.118, -15.979], [6.488, 0.212, -15.833], [2.688, 3.094, -15.84], [2.76, 9.126, -15.788], [3.164, 6.12, -15.792], [6.91, 3.066, -15.745], [2.93, 0.128, -15.453], [1.115, 5.123, -14.454], [5.091, 4.683, -14.433], [0.704, 10.487, -14.457], [4.905, 10.295, -14.236], [5.319, 7.468, -14.206], [0.453, 7.771, -14.031], [4.39, 2.111, -13.896], [2.886, 7.656, -13.975], [6.693, 1.509, -13.856], [2.37, 0.83, -13.244], [0.888, 2.75, -13.483], [0.225, 0.274, -12.281], [6.586, 7.593, -12.222], [4.164, 0.028, -11.978], [4.026, 3.469, -11.992], [5.662, 5.157, -11.83], [3.949, 8.013, -11.842], [1.462, 7.884, -11.71], [7.723, 3.977, -11.575], [6.098, 9.847, -11.552], [2.144, 4.808, -11.756], [0.533, 10.078, -10.805], [0.005, 6.222, -10.52], [7.773, 1.904, -10.369], [3.81, 9.991, -10.315], [3.882, 1.797, -10.3], [3.837, 6.174, -10.237], [5.983, 5.813, -9.124], [5.937, 9.799, -9.126], [1.893, 1.961, -8.994], [1.781, 5.847, -9.055], [5.858, 1.882, -8.963], [1.892, 9.896, -8.877], [5.915, 7.819, -7.738], [5.929, 11.693, -7.624], [5.853, 3.908, -7.654], [1.948, 7.835, -7.641], [1.938, 3.928, -7.625], [1.96, 0.073, -7.536], [3.956, -0.012, -6.228], [3.907, 3.926, -6.248], [3.949, 7.843, -6.284], [-0.002, 0.003, -6.196], [-0.026, 3.916, -6.248], [-0.015, 7.838, -6.256], [3.921, 1.96, -4.852], [3.921, 5.881, -4.852], [3.921, 9.802, -4.852], [0.0, 1.96, -4.852], [0.0, 5.881, -4.852], [0.0, 9.802, -4.852], [5.881, 9.802, -3.465], [5.881, 1.96, -3.465], [5.881, 5.881, -3.465], [1.96, 9.802, -3.465], [1.96, 1.96, -3.465], [1.96, 5.881, -3.465], [5.881, 0.0, -2.079], [5.881, 3.921, -2.079], [5.881, 7.841, -2.079], [1.96, 0.0, -2.079], [1.96, 3.921, -2.079], [1.96, 7.841, -2.079], [0.0, 7.841, -0.693], [0.0, 0.0, -0.693], [0.0, 3.921, -0.693], [3.921, 7.841, -0.693], [3.921, 0.0, -0.693], [3.921, 3.921, -0.693], [0.0, 9.802, 0.693], [0.0, 1.96, 0.693], [0.0, 5.881, 0.693], [3.921, 9.802, 0.693], [3.921, 1.96, 0.693], [3.921, 5.881, 0.693], [1.96, 5.881, 2.079], [1.96, 9.802, 2.079], [1.96, 1.96, 2.079], [5.881, 5.881, 2.079], [5.881, 9.802, 2.079], [5.881, 1.96, 2.079], [1.96, 7.841, 3.465], [1.96, 0.0, 3.465], [1.96, 3.921, 3.465], [5.881, 7.841, 3.465], [5.881, 0.0, 3.465], [5.881, 3.921, 3.465], [3.921, 3.921, 4.852], [3.921, 7.841, 4.852], [3.921, 0.0, 4.852], [7.841, 3.921, 4.852], [7.841, 7.841, 4.852], [7.841, 0.0, 4.852], [3.929, 5.85, 6.25], [3.885, 9.817, 6.226], [3.9, 1.983, 6.251], [7.846, 5.878, 6.214], [7.843, 9.791, 6.227], [7.876, 1.968, 6.278], [5.866, 9.841, 7.558], [5.915, 5.958, 7.621], [5.869, 2.059, 7.613], [1.94, 9.827, 7.656], [1.943, 5.711, 7.616], [1.99, 1.97, 7.734], [1.956, 7.733, 8.832], [5.849, 0.061, 8.896], [5.606, 7.954, 9.013], [5.963, 4.016, 9.034], [1.915, 11.756, 9.14], [1.702, 3.867, 9.228], [7.743, 7.557, 10.108], [3.892, 4.858, 10.132], [3.991, 11.44, 10.388], [3.676, 7.234, 10.442], [7.67, 0.167, 10.446], [5.086, 9.416, 11.349], [6.493, 3.959, 11.411], [1.497, 8.386, 11.893], [2.483, 3.674, 11.793], [7.497, 9.865, 11.526], [3.881, 1.531, 11.999], [7.688, 6.034, 12.078], [2.313, 6.071, 12.11], [6.486, 1.614, 11.993], [1.006, 1.782, 12.546], [3.132, 9.919, 12.579], [4.845, 5.394, 12.35], [5.949, 7.539, 12.788], [5.984, 11.026, 13.198], [3.559, 7.57, 13.567], [2.304, 0.059, 13.591], [0.0, 3.816, 13.553], [0.273, 9.693, 13.932], [4.873, 1.285, 14.374], [3.253, 3.428, 14.43], [4.202, 10.096, 14.804], [6.454, 2.855, 15.153], [6.204, 8.685, 15.051], [2.076, 8.676, 15.172], [0.269, 11.315, 15.9], [0.208, 5.656, 15.493], [4.181, 6.093, 15.705], [1.173, 2.03, 15.453], [3.174, 0.483, 16.054], [5.97, 4.33, 16.934], [2.283, 4.374, 16.813], [5.874, 10.069, 17.08], [6.323, 1.251, 16.882], [6.324, 7.179, 16.898], [1.954, 7.162, 16.982], [2.442, 10.033, 17.122], [0.239, 11.364, 18.555], [0.218, 5.494, 18.515], [4.174, 11.955, 18.28], [4.108, 5.811, 18.529], [0.196, 8.686, 18.438], [0.396, 2.775, 18.131], [4.175, 8.498, 18.502], [4.082, 2.865, 18.357], [2.046, 7.197, 19.87], [2.009, 1.365, 19.774], [6.24, 7.103, 19.888], [6.299, 1.397, 19.714], [2.391, 10.204, 19.93], [2.226, 4.249, 19.917], [5.902, 10.145, 19.881], [6.004, 4.204, 19.828], [0.262, 8.787, 21.228], [0.195, 2.982, 21.3], [4.172, 8.468, 21.309], [4.069, 2.679, 21.165], [0.227, 5.65, 21.398], [0.239, 11.647, 21.303], [4.028, 5.744, 21.346], [4.198, 11.751, 21.192]]}}], "notes_on_the_results": {"notes": ["at hole barriers under 0.13 eV the Fermi level is inside r²SCAN's own valence band, whose holes may hold the barrier up", "in all of its cells the two crystals have mixed, so the interface isn't abrupt: the barrier there is that of the mixed layer found, and not of the contact's own crystal and face, and the interface energy includes the heat of that reaction, as far as this thin cell and short search let it go", "the search could add or remove atoms at the chemical potentials given, as if from a reservoir, and the interface energy includes what that gained; had the two crystals been their only source, with pure elements left over, the same cells would give −0.47 J/m², or less if those elements reacted in turn"]}, "run_times": ["structure search with the learned potential PET-MAD, 3 runs (122 to 184 atoms): 522 to 613 s each on 16 vCPUs (AMD EPYC, Intel Xeon).", "r²SCAN relaxation in our DFT code, 3 runs (122 to 184 atoms): 183 to 1,651 s each on 16 vCPUs (Intel Xeon).", "r²SCAN single point in our DFT code (166 atoms): 602 s on 60 vCPUs (AMD EPYC).", "r²SCAN single point in our DFT code, 2 runs (122 to 184 atoms): 139 to 240 s each on 16 vCPUs (AMD EPYC, Intel Xeon)."]}